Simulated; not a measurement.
{"material": "amorphous SiO₂/largely crystalline HfO₂ with an oxide layer of 75% La and 25% Ac", "family": "dipole layers between amorphous silica and largely crystalline hafnia", "design": {"dopant": "Ac", "codopant": "La", "share": 75}, "added_cations_1e14_per_cm2": {"Ac": 1.81, "La": 5.44}, "method": "Learned potentials made this structure. NEP89 quenched the two films, and PET-MAD relaxed them, and then, with every mass set to 25 u, melted the middle of the stack at 5000 K, held it at 3200 K for 4.5 ps, cooled it to 1400 K in 9 ps and then to 100 K, and relaxed it. r²SCAN at 500 eV (PAW, Γ point, dipole correction) then relaxed it for up to 12 steps, towards 0.12 eV/Å. Atoms tagged 0 stayed where the potentials put them, and those tagged 2 moved as one body. The undoped stacks' and crystalline oxides' values were calculated beforehand in the DFT code, with the same PAW files. A threshold shift is the vacuum step of a blank, which is the same stack with a layer of HfO₂, less this stack's.", "check_against_measurements": "This method missed its check: for six elements, differences between mean shifts were 0.32 V off, where 0.25 was allowed and predicting no change gives 0.44. That supports a large change's direction, and not its size. The other quantities are unchecked. No measured shift was compared for Ac.", "limits": "There is no silicon channel, gate metal or fixed charge, and the layer was put at the interface by hand. The potentials have no explicit long-range electrostatics. PET-MAD's energies favour large dipoles more than r²SCAN's do, so it probably exaggerates differences between layers. The slab's free faces can set its gap. The melt's height is fixed by an assumed volume for each oxide, which the added thickness mostly repeats.", "note": "This is one small glass. Its step scatters from glass to glass by 0.6 to 1.2 V, depending on the layer, so only the mean of many is a prediction. A state's shares are as the DFT code divides it among the atoms, and another division would give other shares.", "zero_of_the_shifts": "The blank only adds HfO₂ to HfO₂, which should shift nothing, yet its vacuum step lies 0.26 ± 0.05 V from that of the stack with no layer, for an unknown cause. So the zero of these shifts is unsure by about that much, and those from the blank were mostly more negative than the measured ones.", "threshold_shift_of_all_cells_V": {"mean": -0.598, "standard_error": 0.068, "cells": 128, "mean_from_the_stack_with_no_layer": -0.333}, "r2SCAN": {"vacuum_step_hafnia_less_silica_eV": -0.442, "slab_gap_eV": 4.263, "highest_filled_state_shares": {"O": 0.95, "Si": 0.0, "Hf": 0.03, "La": 0.02, "Ac": 0.0}, "lowest_empty_state_shares": {"O": 0.47, "Si": 0.05, "Hf": 0.34, "La": 0.13, "Ac": 0.01}, "threshold_shift_V": -0.927, "largest_force_left_eV_per_angstrom": 0.104, "dopants": {"Ac": {"effective_coordination_number": 6.66, "oxygen_bond_angstrom": 2.592, "share_of_its_oxygens_on_Si": 0.27, "share_of_its_oxygens_on_Hf": 0.73}, "La": {"effective_coordination_number": 5.33, "oxygen_bond_angstrom": 2.419, "share_of_its_oxygens_on_Si": 0.46, "share_of_its_oxygens_on_Hf": 0.69}}, "Si_O_Si_bridges": 40, "oxygens_on_one_Si": 16, "O_O_bonds": 0}, "structure_from_the_learned_potentials": {"cell_angstrom": [10.5, 10.5, 30.0], "elements": "O O Si O O O O Si Si O O Si O O O Si O O Si Si Si O O Si O O O Si O O Si Si O O O O O Si Si O O O Si Si O O Si O O Si O O O O O O O O O Si O Si Si O O O O Si Si O O Si Hf O O O Hf Hf O O O Hf O Hf O Hf Hf O O Hf Hf O O O O Hf O O O O Hf Hf O Hf Hf O O O O O O O O O Hf Hf Hf Hf O O O O O Hf O O Hf O O O O Hf O O O Hf Hf O O O Hf O O O O O O La La O La O O O O O O La Ac O La Ac O La", "tags": "10001011101011000110110111110011001110110101000100010101111001010000100011221212111121222222212221121212211211221112122212211111111212221122122111111111111111111111", "positions_angstrom": [[0.318, 3.358, 12.595], [0.514, 7.755, 8.252], [7.578, 5.099, 6.291], [5.448, 2.96, 7.645], [9.215, 2.084, 11.058], [6.96, 9.418, 6.073], [10.386, 10.16, 11.154], [6.777, 4.159, 13.256], [2.706, 1.42, 10.365], [1.35, 4.02, 5.706], [1.165, 1.726, 10.039], [0.034, 3.964, 6.691], [9.383, 1.229, 13.53], [3.086, 7.154, 16.211], [3.249, 5.728, 5.936], [6.077, 6.374, 8.544], [7.47, 6.648, 5.717], [9.952, 6.334, 10.036], [10.19, 1.026, 10.31], [3.808, 7.034, 6.701], [4.955, 2.652, 11.244], [5.601, 3.21, 12.6], [5.039, 7.69, 5.872], [5.547, 0.944, 15.879], [10.37, 5.558, 13.851], [4.849, 9.419, 9.827], [5.729, 1.279, 10.836], [5.714, 6.506, 11.643], [6.71, 7.757, 7.977], [0.316, 5.029, 7.882], [6.153, 10.447, 9.946], [3.275, 9.305, 10.12], [4.504, 6.445, 8.075], [2.979, 3.756, 7.778], [9.203, 8.263, 13.203], [2.836, 10.491, 11.138], [7.275, 9.698, 10.818], [4.164, 3.02, 8.602], [1.019, 4.73, 13.118], [8.227, 3.484, 13.17], [4.05, 3.232, 5.454], [2.082, 5.962, 9.503], [5.555, 2.891, 6.038], [9.4, 2.55, 12.593], [9.461, 0.794, 8.885], [3.743, 1.508, 9.01], [9.966, 0.881, 7.355], [1.858, 9.386, 16.74], [0.534, 10.145, 7.042], [2.902, 4.169, 6.186], [2.411, 9.718, 8.782], [6.275, 6.612, 10.124], [6.595, 4.036, 5.526], [6.768, 5.428, 12.244], [0.008, 2.388, 7.078], [1.067, 3.406, 16.994], [5.726, 7.725, 12.684], [4.17, 5.908, 11.528], [2.783, 7.977, 10.884], [0.559, 6.25, 8.893], [9.084, 4.483, 6.125], [1.688, 7.94, 16.035], [1.488, 8.949, 7.696], [4.827, 3.682, 9.958], [8.576, 0.774, 6.545], [6.12, 1.372, 5.863], [6.996, 5.216, 7.826], [7.029, 0.372, 6.799], [2.692, 6.349, 10.953], [2.605, 8.134, 6.81], [6.599, 0.377, 8.424], [6.583, 7.89, 6.353], [3.679, 0.319, 20.441], [9.328, 5.448, 16.292], [6.302, 5.686, 24.538], [1.383, 0.438, 22.732], [1.578, 2.224, 18.807], [2.494, 9.185, 23.014], [0.354, 0.956, 17.83], [9.16, 3.936, 22.534], [7.799, 7.336, 18.603], [2.507, 2.876, 15.501], [3.652, 4.466, 16.234], [8.85, 4.086, 20.356], [3.86, 2.188, 24.502], [0.002, 4.963, 17.915], [10.407, 0.434, 24.119], [3.913, 0.438, 22.538], [9.108, 2.187, 24.494], [2.497, 2.188, 23.023], [7.744, 5.685, 23.01], [9.107, 5.69, 24.49], [6.303, 9.181, 24.539], [2.482, 2.155, 20.821], [1.051, 2.186, 24.546], [5.158, 0.432, 24.123], [3.91, 3.935, 22.539], [2.564, 9.079, 20.868], [5.058, 5.088, 19.503], [6.629, 3.933, 22.731], [1.796, 7.197, 19.961], [5.157, 7.433, 24.117], [7.783, 5.806, 20.917], [5.158, 3.934, 24.124], [7.746, 2.185, 23.016], [7.8, 7.442, 15.523], [3.091, 3.621, 18.715], [1.38, 3.936, 22.733], [8.365, 4.598, 18.425], [5.135, 9.645, 19.715], [9.157, 7.434, 22.527], [6.63, 0.434, 22.729], [2.293, 4.276, 14.044], [2.643, 5.698, 20.926], [3.736, 5.522, 17.926], [10.405, 3.936, 24.122], [8.969, 7.519, 20.25], [2.494, 5.687, 23.016], [1.049, 5.688, 24.54], [9.161, 0.439, 22.532], [4.196, 1.8, 15.492], [3.908, 7.433, 22.532], [6.302, 2.182, 24.543], [4.106, 3.597, 20.451], [10.305, 5.97, 19.918], [0.037, 3.413, 19.422], [10.271, 9.578, 17.599], [5.494, 6.255, 16.983], [3.35, 2.398, 11.499], [9.76, 9.873, 15.546], [2.877, 0.629, 18.666], [10.405, 7.435, 24.114], [7.682, 8.976, 20.866], [1.376, 7.436, 22.722], [3.86, 9.183, 24.489], [7.744, 9.184, 23.008], [9.72, 7.094, 14.87], [5.085, 1.91, 20.343], [6.628, 7.435, 22.721], [1.052, 9.182, 24.539], [7.493, 6.108, 17.088], [9.109, 9.186, 24.484], [3.858, 5.688, 24.494], [1.19, 1.524, 14.915], [1.722, 5.957, 18.252], [0.06, 8.523, 19.41], [0.234, 7.495, 16.701], [4.124, 9.364, 17.457], [9.018, 8.197, 10.852], [6.986, 1.237, 15.176], [4.409, 5.883, 14.682], [5.66, 0.794, 17.489], [8.505, 10.408, 17.85], [1.236, 7.982, 14.473], [6.369, 4.653, 14.718], [1.67, 5.75, 12.032], [7.912, 2.428, 20.783], [0.704, 10.186, 13.605], [5.528, 7.31, 20.435], [3.577, 7.433, 18.931], [9.284, 1.632, 15.964], [7.135, 9.393, 13.962], [5.216, 9.864, 15.38], [7.082, 0.562, 19.534]]}, "structure_after_r2SCAN": {"cell_angstrom": [10.5, 10.5, 30.0], "elements": "O O Si O O O O Si Si O O Si O O O Si O O Si Si Si O O Si O O O Si O O Si Si O O O O O Si Si O O O Si Si O O Si O O Si O O O O O O O O O Si O Si Si O O O O Si Si O O Si Hf O O O Hf Hf O O O Hf O Hf O Hf Hf O O Hf Hf O O O O Hf O O O O Hf Hf O Hf Hf O O O O O O O O O Hf Hf Hf Hf O O O O O Hf O O Hf O O O O Hf O O O Hf Hf O O O Hf O O O O O O La La O La O O O O O O La Ac O La Ac O La", "tags": "10001011101011000110110111110011001110110101000100010101111001010000100011221212111121222222212221121212211211221112122212211111111212221122122111111111111111111111", "positions_angstrom": [[0.24, 3.453, 12.402], [0.514, 7.755, 8.252], [7.578, 5.099, 6.291], [5.448, 2.96, 7.645], [9.138, 2.202, 10.919], [6.96, 9.418, 6.073], [10.383, 10.28, 11.15], [6.704, 4.234, 13.311], [2.688, 1.468, 10.356], [1.35, 4.02, 5.706], [1.156, 1.799, 10.001], [0.034, 3.964, 6.691], [9.256, 1.351, 13.369], [2.822, 7.256, 15.966], [3.249, 5.728, 5.936], [6.077, 6.374, 8.544], [7.47, 6.648, 5.717], [9.939, 6.329, 10.015], [10.176, 1.125, 10.291], [3.808, 7.034, 6.701], [4.936, 2.707, 11.252], [5.557, 3.276, 12.614], [5.039, 7.69, 5.872], [5.359, 1.102, 15.662], [10.212, 5.576, 13.707], [4.837, 9.472, 9.828], [5.718, 1.336, 10.833], [5.615, 6.582, 11.617], [6.71, 7.757, 7.977], [0.316, 5.029, 7.882], [6.135, 10.495, 9.954], [3.267, 9.352, 10.13], [4.504, 6.445, 8.075], [2.979, 3.756, 7.778], [9.01, 8.266, 12.973], [2.812, 10.542, 11.129], [7.242, 9.75, 10.839], [4.164, 3.02, 8.602], [0.903, 4.818, 12.982], [8.169, 3.622, 13.082], [4.05, 3.232, 5.454], [2.096, 5.99, 9.441], [5.555, 2.891, 6.038], [9.311, 2.676, 12.457], [9.461, 0.794, 8.885], [3.743, 1.508, 9.01], [9.966, 0.881, 7.355], [1.606, 9.555, 16.331], [0.534, 10.145, 7.042], [2.902, 4.169, 6.186], [2.411, 9.718, 8.782], [6.266, 6.593, 10.123], [6.595, 4.036, 5.526], [6.602, 5.55, 12.369], [0.008, 2.388, 7.078], [0.776, 3.511, 16.79], [5.511, 7.844, 12.58], [4.106, 5.909, 11.462], [2.762, 8.017, 10.855], [0.559, 6.25, 8.893], [9.084, 4.483, 6.125], [1.437, 8.051, 15.766], [1.488, 8.949, 7.696], [4.825, 3.707, 9.942], [8.576, 0.774, 6.545], [6.12, 1.372, 5.863], [6.996, 5.216, 7.826], [7.029, 0.372, 6.799], [2.652, 6.396, 10.903], [2.605, 8.134, 6.81], [6.599, 0.377, 8.424], [6.583, 7.89, 6.353], [3.342, 0.44, 20.182], [9.114, 5.542, 16.088], [5.94, 5.788, 24.281], [1.021, 0.54, 22.475], [1.248, 2.33, 18.583], [2.132, 9.287, 22.757], [0.047, 1.045, 17.594], [8.798, 4.039, 22.277], [7.565, 7.369, 18.299], [2.336, 3.016, 15.365], [3.482, 4.588, 16.058], [8.494, 4.182, 20.101], [3.498, 2.29, 24.245], [-0.29, 5.046, 17.727], [10.045, 0.537, 23.862], [3.551, 0.541, 22.281], [8.746, 2.29, 24.236], [2.135, 2.29, 22.766], [7.382, 5.788, 22.753], [8.745, 5.793, 24.232], [5.941, 9.283, 24.282], [2.128, 2.253, 20.568], [0.689, 2.288, 24.289], [4.796, 0.535, 23.866], [3.548, 4.037, 22.282], [2.226, 9.203, 20.62], [4.724, 5.206, 19.275], [6.267, 4.036, 22.474], [1.47, 7.325, 19.716], [4.795, 7.535, 23.86], [7.443, 5.906, 20.657], [4.796, 4.036, 23.867], [7.384, 2.287, 22.759], [7.571, 7.493, 15.276], [2.753, 3.735, 18.47], [1.018, 4.038, 22.476], [8.035, 4.616, 18.147], [4.795, 9.782, 19.443], [8.795, 7.537, 22.27], [6.268, 0.537, 22.472], [2.176, 4.371, 13.892], [2.31, 5.802, 20.664], [3.423, 5.665, 17.717], [10.043, 4.038, 23.865], [8.634, 7.607, 19.972], [2.132, 5.79, 22.759], [0.687, 5.791, 24.283], [8.799, 0.542, 22.274], [4.018, 1.962, 15.255], [3.546, 7.536, 22.275], [5.94, 2.284, 24.286], [3.759, 3.721, 20.205], [9.963, 6.042, 19.684], [-0.304, 3.482, 19.206], [9.954, 9.67, 17.349], [5.203, 6.456, 16.78], [3.329, 2.451, 11.479], [9.469, 10.013, 15.318], [2.573, 0.749, 18.388], [10.043, 7.538, 23.857], [7.334, 9.061, 20.594], [1.014, 7.538, 22.465], [3.498, 9.286, 24.232], [7.382, 9.287, 22.751], [9.492, 7.13, 14.652], [4.732, 2.035, 20.113], [6.266, 7.537, 22.464], [0.69, 9.285, 24.282], [7.209, 6.123, 16.793], [8.747, 9.289, 24.227], [3.496, 5.791, 24.237], [1.006, 1.692, 14.774], [1.405, 6.07, 18.013], [-0.245, 8.598, 19.156], [-0.011, 7.647, 16.457], [3.848, 9.527, 17.178], [9.049, 8.29, 10.712], [6.798, 1.447, 14.987], [4.314, 6.02, 14.55], [5.416, 0.954, 17.273], [8.218, 10.469, 17.657], [0.984, 8.024, 14.209], [6.346, 4.703, 14.804], [1.569, 5.872, 11.945], [7.557, 2.53, 20.545], [0.599, 10.314, 13.564], [5.182, 7.455, 20.193], [3.228, 7.592, 18.672], [9.097, 1.833, 15.772], [7.032, 9.58, 13.761], [5.031, 10.037, 15.148], [6.762, 0.674, 19.307]]}, "run_times": ["melt and quench of 2 cells with the learned potential PET-MAD, 64 runs (164 atoms): 1,995 to 6,386 s each on 4 vCPUs (AMD EPYC, Intel Xeon).", "r²SCAN relaxation, 128 runs (164 atoms): 280 to 3,078 s each on 16 vCPUs (AMD EPYC, Intel Xeon).", "HSE06 single point, 4 runs (164 atoms): 790 to 1,304 s each on 16 vCPUs (AMD EPYC, Intel Xeon)."]}